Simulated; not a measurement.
{"material": "amorphous Hf₆₄Al₁₈Zr₁₈ oxide", "nominal_atomic_percent": {"Al": 6.19, "Hf": 21.99, "O": 65.64, "Zr": 6.19}, "how_its_cells_were_made": "The learned potential PET-MAD-S 1.6 cooled 6 melts of about 99 atoms (starting temperature 3700 to 4300 K) at 82 to 96 K/ps, with its pressure corrected to DFT's, to 45% of their starting temperature, and then to 300 K in a few ps. VASP, in r²SCAN+rVV10 without spin, then relaxed each glass's atoms and volume at 0 K. Springs kept the hot anions from pairing. So fast a quench leaves more disorder than a real glass has, and the composition may really crystallise or unmix.", "cell": "Number 2 of 6. One cell's values scatter about the glass's.", "atoms_in_the_cell": {"Al": 6, "Hf": 22, "O": 65, "Zr": 6}, "structure": {"method": "A learned potential's quench, last relaxed in r²SCAN+rVV10 by our DFT code.", "cubic_cell_side_angstrom": 10.616, "positions_angstrom": {"Al": [[6.11, 2.76, 8.97], [9.08, 6.1, 2.09], [7.28, 10.55, 8.44], [0.87, 9.02, 5.22], [9.15, 0.41, 5.91], [7.57, 4.45, 7.2]], "Hf": [[8.4, 1.07, 0.27], [8.57, 5.9, 9.45], [6.79, 8.73, 0.89], [4.49, 1.37, 0.43], [2.41, 3.53, 5.64], [4.09, 9.08, 8.84], [0.37, 8.8, 1.34], [2.28, 0.94, 3.58], [5.27, 1.66, 6.36], [0.27, 8.0, 8.47], [4.36, 4.03, 2.88], [2.6, 3.49, 8.83], [8.04, 3.45, 4.11], [2.42, 6.34, 3.91], [2.87, 6.52, 7.43], [10.1, 2.53, 8.48], [3.6, 9.12, 1.55], [10.11, 5.94, 5.41], [0.98, 1.81, 0.71], [9.46, 0.56, 3.12], [7.25, 7.95, 7.12], [5.21, 6.08, 9.96]], "O": [[0.75, 6.45, 7.03], [8.33, 1.41, 8.82], [2.61, 5.18, 2.23], [3.41, 2.14, 7.0], [9.59, 9.09, 2.81], [5.44, 10.34, 1.09], [6.55, 4.46, 9.68], [0.72, 7.44, 4.45], [2.34, 7.97, 8.74], [5.29, 0.04, 5.25], [3.47, 10.12, 7.35], [1.05, 3.44, 7.44], [7.71, 9.92, 10.11], [2.89, 1.91, 1.47], [9.09, 1.89, 4.8], [1.53, 1.7, 5.36], [4.35, 2.75, 9.54], [1.15, 4.86, 4.81], [5.36, 2.29, 2.12], [9.85, 2.52, 10.51], [3.22, 7.37, 5.67], [6.44, 4.43, 3.12], [10.36, 10.29, 4.81], [5.88, 1.06, 8.2], [4.86, 7.96, 0.29], [1.46, 1.56, 9.14], [6.01, 8.95, 3.05], [7.85, 7.39, 2.16], [8.51, 5.07, 0.79], [2.38, 9.89, 4.89], [6.29, 3.31, 7.26], [1.49, 3.75, 10.58], [0.05, 6.72, 1.68], [4.68, 7.07, 8.23], [7.7, 0.05, 1.95], [7.84, 10.43, 4.39], [6.17, 8.04, 5.42], [3.1, 5.47, 9.6], [8.25, 2.5, 2.24], [0.78, 9.29, 6.97], [9.24, 5.22, 3.57], [6.39, 2.27, 4.71], [8.91, 4.18, 8.36], [3.78, 4.98, 4.56], [8.11, 9.99, 6.96], [0.02, 6.18, 9.71], [5.05, 4.91, 1.07], [2.18, 7.76, 0.87], [7.14, 6.03, 7.71], [3.58, 7.82, 3.15], [6.58, 2.1, 10.6], [3.43, 10.32, 10.32], [3.29, 4.6, 7.19], [8.57, 4.51, 5.8], [4.06, 10.52, 3.11], [0.59, 1.78, 2.75], [0.01, 9.04, 10.08], [7.04, 7.05, 10.26], [10.14, 0.31, 1.06], [6.1, 9.13, 8.31], [8.92, 7.61, 8.33], [1.79, 10.05, 2.07], [3.49, 2.54, 4.1], [8.75, 7.48, 5.53], [10.27, 1.06, 7.16]], "Zr": [[4.38, 8.9, 4.74], [7.82, 8.45, 3.95], [6.88, 3.85, 1.16], [6.08, 0.58, 3.26], [1.75, 0.62, 7.07], [1.57, 5.8, 0.46]]}}, "density": {"method": "The volume that VASP's r²SCAN+rVV10 gave after the learned potential's quench.", "known_error": "It was 4% from the measured density (root mean square) in 45 oxide glasses and dense films.", "g_per_cm3": 7.88}, "thermal_conductivity": {"method": "Calculated by the harmonic theory of Allen and Feldman, in r²SCAN+rVV10 without spin, by our plane-wave PAW DFT code. That relaxed the cell's atoms again at its volume, to 0.003 eV/Å, and found its force constants by perturbation theory, at 500 eV and Γ. They were interpolated to 4×4×4 wavevectors, with the long-ranged forces of the Born charges. A mode's diffusivity sums its couplings to the others by the heat flux, and we gave that sum's delta function a Gaussian's standard deviation of 1.2 meV, which is four spacings of the lower half of the modes. The modes have Bose–Einstein statistics, and the structure is frozen at every temperature. Anharmonicity, the long free paths of sound waves, any electrons' heat and a film's interfaces are left out.", "known_error": "It usually reads low, and it failed its check on films. For about 55 bulk oxide glasses at room temperature, it gave a median 0.8 of the measured value, and 0.65 to 1.1 for eight in ten. About a quarter of those were measured as diffusivities, which we multiplied by our own heat capacities. For 19 oxide and nitride films the median was 0.8 too, but that range was 0.5 to 1.6, and it predicted the changes between one laboratory's films no better than assuming none. In–Zn and In–Ga–Zn oxides read 0.45 to 0.75, and no oxide of Hf or Zr could be checked. Other temperatures are nearly unchecked, and the cold values can be much lower still, as Si₃N₄'s was at 100 K.", "at_300_k_w_per_m_k": 0.89, "along_x_y_and_z_at_300_k_w_per_m_k": [0.888, 0.846, 0.935], "by_temperature_w_per_m_k": {"100 K": 0.401, "150 K": 0.576, "200 K": 0.714, "250 K": 0.816, "300 K": 0.89, "400 K": 0.983, "500 K": 1.04, "600 K": 1.07}}, "dielectric_response": {"method": "Perturbation theory in r²SCAN+rVV10 by our DFT code, on a shifted 2×2×2 mesh, with the ions' part from the harmonic modes at Γ. One soft mode can dominate that part in a cell.", "known_error": "These weren't themselves checked against measurements. In 356 oxide cells both constants were a median 2% above those of a method in VASP, whose static constant erred by about 25% against measured oxides. That one was 1.6 to 1.8 times too high for five of nine films with much La or Zr, and only 0.4 to 0.6 of the four highest measured constants, those of Nb₂O₅, SrTa₂O₆, LaLuO₃ and a bismuth borate.", "electronic_dielectric_constant": 4.22, "static_dielectric_constant": 18.2, "mean_born_charges_e": {"Al": 3.03, "Hf": 4.95, "O": -2.42, "Zr": 5.02}}, "run_times": ["r²SCAN+rVV10 relaxation, perturbation theory with a field and Allen–Feldman sums in our DFT code (99 atoms): 783 s on 16 vCPUs (AMD EPYC)."]}